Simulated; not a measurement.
{"formula": "ZnBeTe2", "space_group": "Pna2_1", "property": "relaxed structure and formation energy", "method": {"name": "r²SCAN+rVV10", "program": "our DFT code"}, "notes": ["A learned potential took the relaxation's first steps, and DFT finished it. No distortion of lower symmetry was looked for, except any that an order of spins or orbitals brings, so the crystal may be unstable against one.", "The values with spin–orbit coupling rest on a further run, with no atom moved. All the others leave it out. In our tests on six compounds, our DFT code and VASP differed by 0.01 eV per atom on average in the coupling's effect on the formation energy.", "The hull is built from a list of measured and predicted phases of these elements, in the same method. Most of those were relaxed by a learned potential and then loosely by DFT, which in a few left the potential's cell as it was.", "A label such as Te1 counts that element's sites, in the structure's order.", "The formation energy is relative to hcp Zn, hcp Be and trigonal Te.", "Our list of phases has no other structure of this formula, so none was compared.", "The gap in r²SCAN+rVV10 is typically 20 to 30% too narrow, by our tests.", "With spin–orbit coupling a gap in r²SCAN+rVV10 is usually too narrow, so it needn't be nearer the real one than the gap without."], "values": {"formation_energy_eV_per_atom": -0.487, "energy_above_hull_meV_per_atom": 10, "cohesive_energy_eV_per_atom": 3.13, "band_gap_eV": 2.3, "gap_is_direct": true, "least_direct_gap_eV": 2.3, "density_g_per_cm3": 5.46, "volume_Å3_per_atom": 25.08, "magnetic_order": "none", "formation_energy_with_spin_orbit_eV_per_atom": -0.477, "band_gap_with_spin_orbit_eV": 2.01, "least_direct_gap_with_spin_orbit_eV": 2.01, "dimensions_of_bonding": 3, "is_polar": true, "nearest_neighbours_Å": {"Be–Te": 2.44, "Zn–Te": 2.63}, "neighbours": {"Zn": "4 Te at 2.63 Å [ZnTe₄ tetrahedron]", "Be": "4 Te (1 at 2.44, 2 at 2.45 and 1 at 2.46 Å) [BeTe₄ tetrahedron]", "Te1": "2 Be at 2.44 and 2.46 Å and 2 Zn at 2.63 Å", "Te2": "2 Be at 2.45 Å and 2 Zn at 2.63 Å"}, "lowest_mixture_of_other_formulas": [{"formula": "BeTe", "space_group": "F-43m", "share_of_atoms": 0.5, "formation_energy_eV_per_atom": -0.461, "structure_is_from": "the Materials Project"}, {"formula": "ZnTe", "space_group": "F-43m", "share_of_atoms": 0.5, "formation_energy_eV_per_atom": -0.534, "structure_is_from": "the Materials Project"}], "energy_above_that_mixture_meV_per_atom": 10}, "structure": {"cell": {"a": 7.128, "b": 8.268, "c": 6.81}, "sites": [["Zn", "4a", 0.0863, 0.1241, 0], ["Be", "4a", 0.0787, 0.6257, 0.0017], ["Te", "4a", 0.071, 0.6132, 0.6414], ["Te", "4a", 0.0955, 0.1368, 0.6142]], "relaxed_in": "r²SCAN+rVV10", "before_relaxation": {"source": "a calculated one from the Alexandria database", "space_group": "Pna2_1", "cell": {"a": 7.207, "b": 8.357, "c": 6.875}, "sites": [["Zn", "4a", 0.0866, 0.1239, 0], ["Be", "4a", 0.0776, 0.6254, 0.0022], ["Te", "4a", 0.0699, 0.612, 0.643], ["Te", "4a", 0.0972, 0.1383, 0.6123]]}}, "notes_on_the_results": {"notes": ["Through its 4 Te, Zn shares corners with 4 Zn (Zn–Te–Zn 104°) and 8 Be. Through its 4 Te, Be shares corners with 8 Zn and 4 Be (Be–Te–Be 114 to 116°).", "No moments survive from a start with parallel spins.", "The band gap is direct, at Γ."], "on_the_method": {"known_error": "On compounds with a large volume per atom in our tests, it missed measured formation enthalpies by 0.06 eV per atom and volumes by 1.7% on average. Its competing phases and elements may have used any of our builds. Put on one zero, their energies agreed within 0.13 meV per atom in nine of ten, but about one magnetic run in fifty ended in another state."}}, "run_times": {"relaxation_and_ground_state": ["The learned potential PET-MAD, first guess at the structure, which DFT may not use (16 atoms): 14 s on 4 vCPUs (Intel Xeon).", "Our DFT code, r²SCAN+rVV10 single point, 3 runs (16 atoms): from 14 s (3×3×3 k-mesh) to 29 s (96 k-points) on 4 vCPUs (AMD EPYC), summing to 71 s.", "Our DFT code, r²SCAN+rVV10 relaxation (16 atoms, 36 k-points, 5 steps): 14 s on 16 vCPUs (AMD EPYC).", "Our DFT code, r²SCAN+rVV10 single point with band energies, 2 runs (16 atoms, 36 k-points): 12 s (bands at 30 k-points) and 22 s (bands at 72 k-points) on 16 vCPUs (AMD EPYC).", "Our DFT code, r²SCAN+rVV10 single point with band energies, 3 runs (16 atoms, 36 k-points): from 19 s (bands at 8 k-points) to 23 s (bands at 7 k-points) on 4 vCPUs (AMD EPYC), summing to 62 s.", "Our DFT code, r²SCAN+rVV10+SOC single point with band energies, 2 runs (16 atoms, 3×3×3 k-mesh): 19 s (with a search for the band edges over many further k-points) and 27 s (bands at 14 k-points) on 16 vCPUs (AMD EPYC).", "Together these used 35 vCPU-minutes."]}}